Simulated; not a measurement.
{"formula": "K4IBr3", "space_group": "Cmmm", "property": "orbital make-up of the electronic states", "method": {"name": "r²SCAN+rVV10, with Löwdin's projections of the states", "program": "our DFT code", "known_error": "In our tests on 61 crystals, our DFT code and VASP agreed within 0.05 eV on a centre and 1 point on a share nine times in ten, but another choice of orbitals often changes a share by 10 to 60% of itself, and typically moves a centre by 0.1 eV, or by 0.3 for an early metal's d and 0.7 for a metal's p."}, "notes": ["Our DFT code projects the states on free atoms' orbitals, made orthogonal by Löwdin's method, and our own script averages over energy, so counts and shares are approximate.", "A shell's centre is the mean energy of the middle 80% of its filled states, over all its element's atoms, and its marks are the means around their 10% and 90% points. Its count includes its share of the bonds, so a formally empty shell has one too.", "Energies are from the valence-band top, and states are counted down to −17 eV. A shell may have gaps between its marks, so its centre is a mean and needn't be a level. Weight in a distant band can pull a mark far out, and the centre too.", "The shares of the highest filled and the lowest empty state are means over any states that are degenerate with them. Those within 0.3 eV can differ, since a flatter band nearby can outweigh that state.", "These states are calculated without spin–orbit coupling, which would split Br 4p and I 5p.", "The remaining notes are on the crystal's structure and ground state.", "The gap of a halide in r²SCAN+rVV10 is typically 25 to 35% too narrow, by our tests.", "With spin–orbit coupling a gap in r²SCAN+rVV10 is usually too narrow, so it needn't be nearer the real one than the gap without."], "caution": "Some of these results are doubtful; see the notes after them.", "values": {"filled_shells": {"K 3p": {"electrons_per_atom": 6.0, "centre_eV": -11.99, "lower_mark_eV": -12.1, "upper_mark_eV": -11.9}, "I 5p": {"electrons_per_atom": 5.7, "centre_eV": -0.47, "lower_mark_eV": -1.1, "upper_mark_eV": -0.2}, "Br 4p": {"electrons_per_atom": 5.8, "centre_eV": -0.99, "lower_mark_eV": -1.4, "upper_mark_eV": -0.6}}, "shares_within_0.3_eV_of_the_valence_band_top_percent": {"I 5p": 79, "Br 4p": 20, "the rest": 2}, "shares_within_0.3_eV_of_the_conduction_band_bottom_percent": {"Br 4p": 1, "I 5p": 1, "the rest": 98}, "shares_of_the_highest_filled_state_percent": {"I 5p": 91, "Br 4p": 8, "the rest": 1}, "shares_of_the_lowest_empty_state_percent": {"the rest": 100}}, "structure": {"cell": {"a": 9.424, "b": 13.326, "c": 4.71}, "sites": [["K", "4g", 0.2378, 0, 0], ["K", "4j", 0, 0.2441, 0.5], ["I", "2c", 0.5, 0, 0.5], ["Br", "2d", 0, 0, 0.5], ["Br", "4e", 0.25, 0.25, 0]], "relaxed_in": "r²SCAN+rVV10", "starting_structure": "a calculated one from the Alexandria database"}, "ground_state": {"method": "r²SCAN+rVV10", "program": "our DFT code", "energy_above_hull_meV_per_atom": 8, "magnetic_order": "none"}, "notes_on_the_results": {"notes": ["The highest energy at which K 3p holds most of the states is −11.74 eV, and the next band begins 1.20 eV above that.", "The rest of the states lies in shells that aren't named, such as most elements' outer s, or in no orbital, as between the atoms. At the conduction-band bottom it is so large that the named shells are a poor description. Most metals' empty p shells aren't projected on, so their neighbours' counts and shares take in part of that weight."]}, "run_times": {"this_property": ["Our DFT code, r²SCAN+rVV10 single point with density of states (8 atoms, 96 k-points, 768-point k-mesh for the density of states): 31 s on 16 vCPUs (Intel Xeon)."]}}